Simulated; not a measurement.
{"material": "amorphous Sm₀.₆Al₀.₄O₁.₅ on 4H-SiC", "family": "amorphous insulators on GaN and silicon carbide", "design": {"channel": "4H-SiC", "host": "Sm", "guest": "Al", "share": 0.4, "nitrogen": 0}, "what": "one cell of amorphous Sm₀.₆Al₀.₄O₁.₅", "formula": "Al17Sm25O63", "method": "Quenched from the melt with the learned potential PET-MAD, which also gave the vibrations, and relaxed with its cell in r²SCAN (our DFT code). The gap with vibrations is from one snapshot, so its difference from the gap at rest is noisy. A gap is at Γ. It passes over one filled level for every 20 anions, and up to as many empty ones that are spread over fewer than ten atoms. The optical permittivity is from r²SCAN in VASP.", "check_against_measurements": {"summary": "Barriers for holes were compared with 18 photoemission values from three groups, mostly of simple oxides on GaN. A change of insulator within one group's values was 0.63 eV off, against 1.03 eV for predicting no change, but among the metal oxides alone it was hardly better than predicting no change. Barriers for electrons failed the same check (1.6 eV off, no better than no change), and oxynitrides, the interface's own dipole and the other properties are unchecked.", "properties": {"barrier for holes": {"bar": "missed, with an error in a change of 0.63 eV, where 0.5 was allowed and predicting no change gives 1.03", "least_change_taken_as_resolved": "0.65 eV"}}, "failed": {"barrier for electrons": "an error in a change of 1.63 eV, against a bar of 0.50 and 1.60 for predicting no change"}}, "known_limit": "Against 12 measured cases on GaN and SiC, ten of this method's conduction edges were within about 0.8 eV, as often high as low. MgO's was about 3 eV too low, and that of an oxide of Al and Ti 1.5 eV too high. So a change in the barrier for electrons between insulators was no better than predicting none. Where our DFT code holds a lanthanide's 4f shell in the core, it uses pslibrary's PAW files with an added f projector. That projector was set by agreement with VASP, so a repeat in VASP isn't wholly independent.", "caveats": ["The learned potential treated Sm as Y. DFT has Sm with its 4f shell in the core, so the edges leave out any 4f levels.", "By our own rule, a cell is partly crystallised if its cations' strongest Bragg peak is over half a perfect crystal's. Glassy ones have 0.15 to 0.4 of it, and some lie between.", "The hybrid's gaps of these glasses can miss those of real films by about 2 eV either way. Silica's is 9.9 eV against a measured 8.9 (Afanas'ev and Stesmans, 2000), and MgO's barriers on GaN are 2.3 eV for holes and 0.1 for electrons, against a measured 1.2 and 2.8 (Supardan and colleagues, 2019)."], "quench_ps": 13.8, "partly_crystallised": false, "density_g_cm3": 5.801, "optical_permittivity_zz": 3.519, "gap_ev": {"r2scan": 4.0, "hse06": 4.978, "dielectric_dependent_pbe0": 6.018, "dielectric_dependent_pbe0_with_vibrations": 5.875}, "cations": {"Al": {"anions_around": 4.294, "median_bond_angstrom": 1.789}, "Sm": {"anions_around": 6.72, "median_bond_angstrom": 2.393}}, "largest_force_left_ev_angstrom": 0.025, "structure_from_learned_potential": {"lattice_angstrom": [[11.281, 0.0, 0.0], [0.0, 11.281, 0.0], [0.0, 0.0, 11.281]], "sites_fractional": [["O", 0.9564, 0.6898, 0.8529], ["Al", 0.5178, 0.2989, 0.2261], ["Sm", 0.8149, 0.3142, 0.0763], ["Sm", 0.7441, 0.1369, 0.851], ["Al", 0.0024, 0.0671, 0.7433], ["Al", 0.5731, 0.5158, 0.081], ["O", 0.0397, 0.5898, 0.6121], ["O", 0.8658, 0.6572, 0.1882], ["O", 0.3636, 0.9643, 0.0336], ["O", 0.067, 0.8712, 0.1229], ["O", 0.8435, 0.3912, 0.4726], ["O", 0.4408, 0.0555, 0.6913], ["Sm", 0.4822, 0.9758, 0.8769], ["Sm", 0.3962, 0.7892, 0.1327], ["O", 0.0089, 0.0134, 0.5953], ["Sm", 0.6681, 0.4935, 0.8065], ["Al", 0.1216, 0.8728, 0.274], ["Sm", 0.0041, 0.6972, 0.047], ["Al", 0.97, 0.6212, 0.299], ["Al", 0.4888, 0.4629, 0.5393], ["O", 0.4515, 0.6496, 0.8559], ["O", 0.5546, 0.1697, 0.8931], ["O", 0.8475, 0.6404, 0.4266], ["O", 0.5258, 0.4242, 0.9505], ["O", 0.4983, 0.0331, 0.4513], ["Al", 0.1594, 0.4409, 0.1882], ["Sm", 0.3662, 0.7081, 0.6905], ["O", 0.6365, 0.3816, 0.1476], ["O", 0.0644, 0.7441, 0.3491], ["Sm", 0.2314, 0.3032, 0.4249], ["O", 0.2137, 0.4071, 0.0464], ["O", 0.3482, 0.2781, 0.8618], ["Sm", 0.705, 0.4816, 0.3248], ["O", 0.6111, 0.6099, 0.2155], ["O", 0.7786, 0.0518, 0.4778], ["Sm", 0.2091, 0.6126, 0.447], ["O", 0.619, 0.5332, 0.4891], ["Sm", 0.1678, 0.2513, 0.935], ["Sm", 0.9125, 0.9951, 0.0938], ["O", 0.2163, 0.1193, 0.5026], ["O", 0.8693, 0.7876, 0.6403], ["O", 0.2748, 0.9103, 0.2643], ["O", 0.8616, 0.3724, 0.2467], ["Sm", 0.4784, 0.2465, 0.7119], ["Sm", 0.4323, 0.8381, 0.4194], ["O", 0.0427, 0.9842, 0.3537], ["O", 0.5352, 0.4334, 0.6883], ["O", 0.1485, 0.0701, 0.7963], ["O", 0.2336, 0.5789, 0.7668], ["Sm", 0.6874, 0.6926, 0.5704], ["Sm", 0.3052, 0.5546, 0.9458], ["O", 0.7871, 0.3536, 0.8678], ["O", 0.8142, 0.9235, 0.2459], ["O", 0.3679, 0.2101, 0.3152], ["Sm", 0.2636, 0.9893, 0.6457], ["Al", 0.9336, 0.6571, 0.7053], ["O", 0.6902, 0.8495, 0.455], ["Al", 0.468, 0.2811, 0.9638], ["Sm", 0.3067, 0.0886, 0.174], ["O", 0.9775, 0.2752, 0.9701], ["O", 0.4939, 0.4269, 0.3175], ["O", 0.0015, 0.2257, 0.4504], ["Sm", 0.709, 0.767, 0.1555], ["O", 0.5639, 0.8258, 0.9973], ["O", 0.9167, 0.0037, 0.8582], ["O", 0.0677, 0.565, 0.1761], ["O", 0.1611, 0.0972, 0.0532], ["O", 0.9151, 0.2015, 0.7314], ["O", 0.5181, 0.8057, 0.6015], ["O", 0.5409, 0.8766, 0.2444], ["Al", 0.9714, 0.3511, 0.3538], ["Sm", 0.888, 0.8756, 0.4515], ["Al", 0.9111, 0.526, 0.5198], ["Sm", 0.662, 0.0126, 0.3184], ["O", 0.4407, 0.3011, 0.5214], ["O", 0.318, 0.8789, 0.8018], ["O", 0.3669, 0.6898, 0.3134], ["O", 0.2725, 0.8158, 0.542], ["O", 0.6648, 0.1814, 0.6647], ["O", 0.6671, 0.9639, 0.7961], ["O", 0.777, 0.1303, 0.0529], ["O", 0.6014, 0.2077, 0.3262], ["O", 0.0683, 0.3885, 0.7811], ["Al", 0.4762, 0.1843, 0.4218], ["Al", 0.0689, 0.0864, 0.468], ["Al", 0.1417, 0.4863, 0.6866], ["Sm", 0.6169, 0.9854, 0.6041], ["O", 0.2288, 0.7279, 0.0123], ["O", 0.1993, 0.4314, 0.5562], ["O", 0.0225, 0.502, 0.3977], ["O", 0.8422, 0.8323, 0.0215], ["O", 0.266, 0.4805, 0.3015], ["O", 0.441, 0.2313, 0.1064], ["Al", 0.5829, 0.7061, 0.9044], ["Al", 0.9374, 0.3258, 0.8292], ["O", 0.8261, 0.547, 0.6626], ["O", 0.4214, 0.5711, 0.1097], ["Al", 0.4078, 0.5467, 0.2665], ["Sm", 0.823, 0.2186, 0.5548], ["Sm", 0.8145, 0.8382, 0.8336], ["Sm", 0.1945, 0.9218, 0.9504], ["O", 0.6671, 0.6023, 0.9872], ["O", 0.1044, 0.3173, 0.2676], ["O", 0.6754, 0.6995, 0.7781], ["O", 0.3829, 0.5784, 0.5368]]}, "structure_after_r2scan": {"lattice_angstrom": [[11.43, -0.038, 0.03], [-0.038, 11.309, -0.072], [0.03, -0.072, 11.572]], "sites_fractional": [["O", 0.9535, 0.6857, 0.8498], ["Al", 0.5099, 0.3003, 0.2273], ["Sm", 0.811, 0.3134, 0.0775], ["Sm", 0.751, 0.1384, 0.8545], ["Al", 0.0032, 0.0661, 0.7368], ["Al", 0.5685, 0.5151, 0.0791], ["O", 0.0381, 0.5916, 0.6143], ["O", 0.8598, 0.6435, 0.1989], ["O", 0.3581, 0.9577, 0.0317], ["O", 0.0749, 0.8604, 0.132], ["O", 0.8486, 0.3947, 0.4699], ["O", 0.44, 0.0609, 0.6907], ["Sm", 0.4833, 0.9756, 0.8751], ["Sm", 0.3962, 0.7792, 0.1284], ["O", 0.0104, 0.0167, 0.5893], ["Sm", 0.6706, 0.4933, 0.8037], ["Al", 0.1246, 0.8691, 0.2771], ["Sm", 0.009, 0.6882, 0.0473], ["Al", 0.9707, 0.6211, 0.3031], ["Al", 0.4904, 0.4654, 0.5349], ["O", 0.4408, 0.6712, 0.8822], ["O", 0.5533, 0.1731, 0.8954], ["O", 0.853, 0.6462, 0.4319], ["O", 0.5226, 0.4251, 0.9482], ["O", 0.4989, 0.0402, 0.4483], ["Al", 0.1561, 0.4401, 0.1925], ["Sm", 0.3765, 0.7028, 0.6948], ["O", 0.6284, 0.382, 0.1442], ["O", 0.061, 0.747, 0.3524], ["Sm", 0.2284, 0.3059, 0.4239], ["O", 0.2013, 0.4016, 0.0527], ["O", 0.3469, 0.2865, 0.8714], ["Sm", 0.7057, 0.4853, 0.3177], ["O", 0.6032, 0.6136, 0.2074], ["O", 0.7767, 0.0538, 0.4765], ["Sm", 0.2097, 0.619, 0.4513], ["O", 0.6245, 0.5249, 0.4878], ["Sm", 0.1635, 0.2402, 0.9393], ["Sm", 0.9322, 0.0024, 0.1085], ["O", 0.2173, 0.1167, 0.4941], ["O", 0.8643, 0.7884, 0.6455], ["O", 0.2763, 0.9031, 0.2661], ["O", 0.8602, 0.3593, 0.2507], ["Sm", 0.4763, 0.2559, 0.7153], ["Sm", 0.4448, 0.8317, 0.4168], ["O", 0.048, 0.9878, 0.3478], ["O", 0.5215, 0.4549, 0.6871], ["O", 0.1463, 0.067, 0.7919], ["O", 0.2389, 0.5743, 0.7618], ["Sm", 0.6864, 0.6919, 0.5723], ["Sm", 0.3065, 0.5331, 0.94], ["O", 0.7945, 0.3581, 0.8657], ["O", 0.8228, 0.9235, 0.2524], ["O", 0.3744, 0.2151, 0.3134], ["Sm", 0.2648, 0.9868, 0.639], ["Al", 0.9311, 0.6594, 0.7043], ["O", 0.6814, 0.8475, 0.4456], ["Al", 0.4679, 0.2808, 0.9681], ["Sm", 0.3016, 0.0819, 0.1786], ["O", 0.9706, 0.2633, 0.9623], ["O", 0.4916, 0.4304, 0.3155], ["O", 0.0069, 0.2271, 0.4488], ["Sm", 0.7132, 0.7701, 0.1551], ["O", 0.5888, 0.8347, 0.9917], ["O", 0.9162, 0.0025, 0.8454], ["O", 0.0665, 0.5638, 0.1859], ["O", 0.1476, 0.0851, 0.059], ["O", 0.9225, 0.2034, 0.7296], ["O", 0.5212, 0.8119, 0.6047], ["O", 0.5406, 0.8804, 0.2379], ["Al", 0.97, 0.3511, 0.3555], ["Sm", 0.8872, 0.8718, 0.4464], ["Al", 0.9132, 0.5294, 0.5194], ["Sm", 0.6641, 0.0219, 0.3111], ["O", 0.4461, 0.3055, 0.5207], ["O", 0.3182, 0.8778, 0.7975], ["O", 0.3659, 0.6871, 0.3066], ["O", 0.2758, 0.8066, 0.5422], ["O", 0.666, 0.1947, 0.6718], ["O", 0.668, 0.9694, 0.7921], ["O", 0.7773, 0.1241, 0.0619], ["O", 0.601, 0.2185, 0.3253], ["O", 0.0673, 0.3964, 0.7859], ["Al", 0.4788, 0.1908, 0.4199], ["Al", 0.0706, 0.0869, 0.4645], ["Al", 0.1381, 0.4892, 0.6873], ["Sm", 0.6189, 0.9917, 0.6019], ["O", 0.2175, 0.7141, 0.0061], ["O", 0.1989, 0.4356, 0.5604], ["O", 0.0216, 0.5032, 0.3991], ["O", 0.861, 0.8344, 0.0291], ["O", 0.2636, 0.4785, 0.2997], ["O", 0.4379, 0.2321, 0.1065], ["Al", 0.5824, 0.7068, 0.9097], ["Al", 0.9407, 0.3261, 0.8283], ["O", 0.8265, 0.5481, 0.6591], ["O", 0.4159, 0.5587, 0.1104], ["Al", 0.4027, 0.5425, 0.2642], ["Sm", 0.8257, 0.2237, 0.557], ["Sm", 0.8085, 0.8363, 0.8445], ["Sm", 0.1902, 0.9079, 0.9441], ["O", 0.6633, 0.601, 0.9864], ["O", 0.0993, 0.3177, 0.2675], ["O", 0.6624, 0.6971, 0.7791], ["O", 0.3918, 0.5835, 0.5244]]}, "run_times": ["r²SCAN and HSE06 on the channel's crystal in our DFT code (8 atoms): 8 s on 16 vCPUs (Intel Xeon).", "melt, quench and vibrations of the glass with PET-MAD, 6 runs (105 atoms): 971 to 1,984 s each on 4 vCPUs (AMD EPYC, Intel Xeon).", "r²SCAN relaxation of the glass in our DFT code, 6 runs (105 atoms): 151 to 386 s each on 16 vCPUs (Intel Xeon).", "levels of the glass in our DFT code, once with HSE06 and twice with dielectric-dependent PBE0, 6 runs (105 atoms): 282 to 460 s each on 16 vCPUs (Intel Xeon).", "melt and quench of the insulator on the channel with PET-MAD, 10 runs (280 atoms): 544 to 1,414 s each on 16 vCPUs (AMD EPYC, Intel Xeon).", "r²SCAN relaxation of the stack in our DFT code, 10 runs (376 atoms): 192 to 633 s each on 16 vCPUs (Intel Xeon)."]}